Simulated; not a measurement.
{"formula": "Ca2SnO4", "space_group": "Cmce", "property": "large polarons", "method": {"name": "r²SCAN, by Fröhlich's model and Feynman's solution of it, from the band masses, the Born charges and the vibrations at Γ", "program": "dft", "known_error": "In our tests on six simple semiconductors and halides, the electrons' coupling lay within 20% of the value that follows from measurements in five (listed by Devreese, arXiv:cond-mat/0004497) and was half of it in CuCl (whose measured phonon we took from memory), and holes, edges of d or f bands and compounds of Pb, Bi or Po weren't tested."}, "notes": ["The values leave out spin–orbit coupling.", "The remaining notes are on the crystal's structure and ground state.", "The gap in r²SCAN is typically 20 to 30% too narrow, by our tests."], "caution": "Some of these results are doubtful; see the notes after them.", "structure": {"cell": {"a": 5.608, "b": 11.781, "c": 5.741}, "sites": [["Ca", "8f", 0, 0.1518, 0.4886], ["Sn", "4a", 0, 0, 0], ["O", "8e", 0.25, 0.4616, 0.25], ["O", "8f", 0, 0.1674, 0.0916]], "relaxed_in": "r²SCAN", "starting_structure": "a guess, made by putting other elements into another crystal's structure, and relaxing or resizing it with learned potentials"}, "values": {"electron_frohlich_coupling": null, "electron_polaron_binding_meV": null, "electron_polaron_mass_m_e": null, "hole_frohlich_coupling": null, "hole_polaron_binding_meV": null, "hole_polaron_mass_m_e": null, "mean_longitudinal_polar_phonon_meV": null}, "ground_state": {"method": "r²SCAN", "program": "dft", "energy_above_hull_meV_per_atom": 79, "magnetic_order": "none"}, "notes_on_the_results": {"notes": ["A vibration at Γ is imaginary, at 129i cm⁻¹, so the crystal would distort. That vibration's kinetic energy is 62% O and 38% Ca. The model can't be solved with that vibration. ε∞, which doesn't depend on the vibrations, is 3.61.", "The remaining notes are on the crystal's structure and ground state.", "The crystal lies 79 meV per atom above another structure of this formula, a measured one (COD 1529022) in space group Pbam."]}, "run_times": {"this_property": ["r²SCAN DFPT Γ-point phonons, permittivity and Born charges with their ground state (14 atoms, 48 k-points, further k-points of its own for the field's response): 24 s on 16 vCPUs (AMD EPYC).", "r²SCAN single point with band energies, 4 runs (14 atoms, 48 k-points): from 8 s (bands at 7 k-points) to 17 s (bands at 56 k-points) on 4 vCPUs (AMD EPYC), summing to 51 s.", "Together these used 9.8 vCPU-minutes."]}}